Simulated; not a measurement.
{"formula": "Rb3CaMg2Br9", "space_group": "P-3m1", "property": "band gap", "method": {"name": "HSE06, without phonons or spin–orbit coupling, but for the values that name the coupling", "program": "dft"}, "notes": ["The change that spin–orbit coupling makes to the gap is from HSE06 made self-consistent with it."], "values": {"band_gap_eV": 4.82, "gap_type": "indirect", "valence_top_at": "A", "conduction_bottom_at": "Γ", "least_direct_gap_eV": 4.99, "least_direct_gap_at": "Γ", "band_gap_with_spin_orbit_eV": 4.71, "least_direct_gap_with_spin_orbit_eV": 4.93}, "structure": {"cell": {"a": 7.629, "c": 9.369}, "sites": [["Rb", "1a", 0, 0, 0], ["Rb", "2d", "1/3", "2/3", 0.3289], ["Ca", "1b", 0, 0, 0.5], ["Mg", "2d", "1/3", "2/3", 0.8401], ["Br", "3e", 0.5, 0, 0], ["Br", "6i", 0.172, 0.828, 0.6756]], "relaxed_in": "r²SCAN+rVV10", "starting_structure": "a calculated one from the Alexandria database"}, "ground_state": {"method": "r²SCAN+rVV10", "program": "dft", "energy_above_hull_meV_per_atom": 26, "band_gap_eV": 4.41, "magnetic_order": "none"}, "notes_on_the_results": {"on_the_method": {"known_error": "In our tests on ten ionic halides to which it gave 4 to 6 eV, HSE06 was 1.1 to 2.6 eV narrower than the measured band gap."}}, "run_times": {"this_property": ["HSE06 single point with band energies, 2 runs (15 atoms): 13 s (9 k-points, bands at 4 k-points) and 25 s (18 k-points, bands at 2 k-points) on 16 vCPUs (Intel Xeon).", "r²SCAN+SOC single point with band energies (15 atoms, 18 k-points, with a search for the band edges over many further k-points): 13 s on 16 vCPUs (Intel Xeon).", "HSE06+SOC single point with band energies (15 atoms, 9 k-points, bands at 1 k-point): 44 s on 16 vCPUs (Intel Xeon).", "r²SCAN single point, 2 runs (15 atoms): 7 s (18 k-points) and 21 s (100 k-points) on 4 vCPUs (Intel Xeon).", "r²SCAN single point with band energies, 2 runs (15 atoms, 18 k-points): 13 s (bands at 6 k-points) and 21 s (bands at 24 k-points) on 4 vCPUs (Intel Xeon).", "Together these used 29 vCPU-minutes."]}}